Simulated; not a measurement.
{"formula": "Ba3BiRu2O9", "space_group": "C2/c", "property": "magnetocrystalline anisotropy and orbital moments", "method": {"name": "r²SCAN with spin–orbit coupling, in the projected form, by second variation, without the spins' canting", "program": "dft", "known_error": "Our tests hardly cover such a crystal, and so don't give its error. r²SCAN has no unique form for spins that can tilt. On 60 random magnets with small cells, in the DFT code but with older PAW data and coarser k-meshes, the spin–orbit part in its multicollinear form, which we trust less, differed from the projected form's by a median of 21%, and had the other sign for 6."}, "notes": ["These values belong to the calculated collinear order, which may well not be the real one, and another order would have others.", "With so heavy an element, second variation can be a third off a self-consistent result.", "With 4d and 5d ions we have set three insulators against measurements, whose sizes are uncertain by a factor of two or three. For SrRu₂O₆ and NaOsO₃ r²SCAN gave the measured easy axis, but a smaller size, by up to about five times, or fifteen with canting left out. For (NH₄)₂ReF₆, with rubidium standing in for its ammonium, it gave about twice the size that a powder's susceptibility suggests, and the other sign.", "The anisotropy is for 0 K, and includes the dipolar energy. We haven't tested the orbital moments against measurements.", "An element's sites are numbered as they come in the structure.", "The remaining notes are on the crystal's structure and ground state.", "The ground state's band edges weren't searched for again with spin–orbit coupling, so its gap with that may be too wide. The ground state's two gaps alone don't show whether spin–orbit coupling has inverted the bands.", "The magnetic orders were compared without spin–orbit coupling, which is strong on Ru, and can change which is lowest.", "r²SCAN can choose the wrong magnetic order, or give one to a crystal that really has none."], "caution": "Some of these results are doubtful; see the notes after them.", "values": {"anisotropy_constant_MJ_per_m3": 0.0073, "anisotropy_energy_meV_per_magnetic_atom": 0.0052, "hard_axis": "[−0.18 0 1]", "direction_is_clear_of_the_known_error": false, "orbital_moments_μB": {"spins along b": {"Ru": 0.016, "O1": 0.004, "O2": 0.005, "O3": 0.005, "O4": 0.007, "O5": 0.005}, "spins along [1 0 0.04]": {"Ru": 0.017, "O1": 0.008, "O2": 0.004, "O3": 0.006, "O4": 0.005, "O5": 0.005}}}, "structure": {"cell": {"a": 5.962, "b": 10.307, "c": 14.76, "beta": 90.95}, "sites": [["Ba", "4e", 0, 0.002, 0.25], ["Ba", "8f", 0.0045, 0.334, 0.6016], ["Bi", "4a", 0, 0, 0], ["Ru", "8f", 0.0106, 0.3332, 0.1635], ["O", "4e", 0, 0.4891, 0.25], ["O", "8f", 0.0276, 0.1742, 0.0945], ["O", "8f", 0.2079, 0.4101, 0.4188], ["O", "8f", 0.2323, 0.2569, 0.2572], ["O", "8f", 0.2393, 0.0903, 0.8993]], "relaxed_in": "r²SCAN", "starting_structure": "a measured one from the Crystallography Open Database"}, "ground_state": {"method": "r²SCAN", "program": "dft", "energy_above_hull_meV_per_atom": 6, "magnetic_order": "antiferromagnetic"}, "notes_on_the_results": {"notes": ["In the calculated order, spins are parallel out to 2.56 Å, and opposed in all of the Ru–Ru pairs at 5.90 Å and in all at 5.93 Å. The real crystal's pattern can be another.", "These values may be far off, even in sign, since it is an insulator whose Ru has a d orbital of the minority spin that is 61% full.", "Spin–orbit coupling is added to the collinear state by second variation. In r²SCAN the spin moments within atomic spheres are Ru ±1.38, O1 ±0.09, O2 ±0.12, O3 ±0.12, O4 ±0.10, O5 ±0.11 μB. Without spin–orbit coupling, and on a rough k-mesh, the gap is about 0.9 eV.", "The easiest direction comes out as b. Spins along [1 0 0.04] cost 0.005 meV per magnetic atom more, and along [−0.18 0 1], the hardest, 2.413. The barrier between the first two is K = 0.007 MJ/m³, to within about 0.031 from the k-points and their smearing. K is too near its error, so which direction is easier isn't settled.", "In meV per magnetic atom, the energy along [1 0 0.04] less that along b is made of +0.0052 from spin–orbit coupling in second variation and +0.0000 from the dipolar fields between the atoms (without a sample's shape). Half the change in each element's spin–orbit energy is Ba +0.0035, Bi +0.0048, Ru −0.0037, O +0.0017. That splits what two elements cause together equally between them, and would add up to the first part if second order were exact.", "Orbital moments are means over a site's atoms, projected on orthogonalised (Löwdin) atomic orbitals, in second variation, and positive where parallel to the atom's spin.", "The dipolar part is summed over the spin density of the run without spin–orbit coupling. It leaves out each atom's field on itself, taking an atom to be all the points that lie nearest to it. With touching spheres as the atoms, it would be +0.0001 meV per magnetic atom, in place of +0.0000.", "In its projected form, r²SCAN sees the spin density only along the direction that is being tested, so a tilt of the spins away from that direction has no exchange field. Symmetry lets the spins cant when they lie along some of these directions. The projected form leaves out the energy of that canting, which can exceed the whole anisotropy, and reverse its sign. Second variation in the multicollinear form, which includes canting but can also give an ion a false anisotropy, above all one of spin ½, would make the whole energy along [1 0 0.04] less that along b +0.0131 meV per magnetic atom, in place of +0.0052.", "The finest k-mesh has 360 points, with a smearing of 0.05 eV. The directions are compared by their free energies at that smearing. The PAW data and the cutoff, of 594 eV, are the defaults of the DFT code.", "The remaining notes are on the crystal's structure and ground state.", "Without a U, the gap in r²SCAN of a compound with moments on an open d shell can be several times too narrow."]}, "run_times": {"this_property": ["r²SCAN single point (30 atoms, 45 k-points, spin-polarised): 75 s on 8 vCPUs (Intel Xeon).", "NumPy and SciPy, dipolar sum over the spin density: 33 s on 8 vCPUs (Intel Xeon).", "r²SCAN single point with force-theorem magnetic anisotropy, continued from the converged state, 2 runs (30 atoms, 45 k-points, 360-point k-mesh for the non-self-consistent bands, spin-polarised): 14 to 17 min each on 8 vCPUs (Intel Xeon).", "Together these used 4.4 vCPU-hours."]}}